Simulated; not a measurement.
{"property": "adsorption energy beyond DFT", "adsorbate": "MeOH", "adsorbate_name": "methanol", "adsorbate_formula": "CH4O", "surface": "bare monoclinic ZrO₂(-111)", "series": ["Adsorption of water and the alcohols, ROH, on bare monoclinic ZrO₂(-111), changing the group R", "Adsorption of MeOH on bare oxides, changing the oxide", "Adsorption of MeOH on monoclinic ZrO₂(-111), changing how the surface is ended"], "definition": "The energy of the slab with one adsorbate, less those of the relaxed clean slab and the free adsorbate, so that a negative one means binding. It has no zero-point, thermal or spin–orbit term.", "slab": "The slab was cut from the bulk crystal, with 3 trilayers, of which the lowest is held. Its back is bare and relaxed. Its cell has 72 O and 36 Zr, and one adsorbate on one side, which is 0.75 per nm².", "structures": "A value beyond DFT is from single points on r²SCAN+rVV10's lattice and structures, and not at its own minimum. The structure with the adsorbate is the lowest found in which it stays whole, from poses that learned potentials proposed. Its O is bonded to 1 Zr of the surface. It donates 1 hydrogen bond.", "methods": {"RPA": "Exact exchange and the RPA's correlation on PBEsol's orbitals, with PAW, cutoffs of 570 eV for the orbitals and 200 eV for the response, and the DFT code's own corrections for that cutoff and for the mesh. It takes the whole slab, without spin, in a cell 22 Å high, with the Γ point, and the free adsorbate in a box. rSE adds renormalised single excitations.", "the functionals": "Plane-wave PAW DFT, with a dipole correction and Gaussian smearing of 0.01 eV, extrapolated to none. r²SCAN+rVV10 relaxed the slabs at a cutoff of 570 eV with the Γ point. rev-vdW-DF2, RPBE-D3, HSE06-D3 and ωB97M-V are self-consistent single points on those structures, at 510 eV (570 for ωB97M-V). D3 is the dftd3 library's, with zero damping for RPBE and Becke–Johnson damping for HSE06. The free adsorbate is in a box, at Γ. The DFT code's cutoffs are the middle of a smooth edge, and its single points have its search for lower electronic states. The slab's runs have no spin, and that with the adsorbate was tested for a magnetic state."}, "known_errors": {"beyond DFT": "This sort of face and adsorbate is unchecked against measurements. Against 13 measured energies of small molecules on bare TiO₂, RPA+rSE erred by 0.23 eV (29%) on average, nearly all by binding too strongly, which missed our marks; RPA erred by 0.06 eV (8%) on average, which met our marks; r²SCAN+rVV10 erred by 0.14 eV (18%) in the same cases. rSE can overshoot in bonds to a metal with an empty d shell. In 76 adsorptions on covalent faces, mostly weak ones (with a median of 0.4 eV), correcting a cluster to CCSD(T) moved RPA+rSE by 0.03 eV (6%) on average, and the RPA alone lay 0.09 eV (17%) from the result. In tests of convergence alone, a finer mesh or a higher response cutoff moved the RPA by 0.01 eV (1%) on average.", "the functionals": "Against 25 measured energies of small molecules on bare MgO, TiO₂ and ZnO, r²SCAN+rVV10 passed our check. It missed them by 0.12 eV on average (20% of their mean), always binding too strongly, and changes between like cases by 0.08 eV (23%). The other methods' errors in the energies were 9% in rev-vdW-DF2, 17% in RPBE-D3, 24% in HSE06-D3 and 19% in ωB97M-V. In 76 adsorptions of molecules on silicon and, less often, its oxide and nitride, mostly weak ones, the mean differences from our values corrected to CCSD(T) were 8% (0.05 eV) for r²SCAN+rVV10, 10% for rev-vdW-DF2, 12% for ωB97M-V, 15% for RPBE-D3 and 17% for HSE06-D3. In 70 random cases, two searches that were at least as thorough as this one differed by over 0.05 eV in five (by up to 1.2 eV, or about 50%), and in a sixth only one of them found a minimum with the molecule whole. So a lower structure is missed in a few per cent or more. In 25 cases, 1.3 to 2 times the area moved the energy by 0.02 eV on average (1%), and 0.19 at most. In 27 cases on nine crystalline faces, a slab half as thick again moved it by 0.01 eV on average (1%) and 0.08 at most, but on rutile TiO₂(110) the thickness moved it by up to 0.3 eV (12%)."}, "adsorption_energy_eV": {"RPA+rSE": -1.41, "RPA": -1.24, "r²SCAN+rVV10": -1.44, "rev-vdW-DF2": -1.28, "RPBE-D3": -1.11, "HSE06-D3": -1.4, "ωB97M-V": -1.43}, "agreement": "All the methods agree on the sign.", "parts_of_RPA+rSE_eV": {"without_correlation": -0.52, "RPA_correlation": -0.72, "single_excitations": -0.17}, "structure": {"about": "In Å, from the slab's nearest atom, with z along the outward normal.", "cell_ang": [[11.97, 0.0, 0.0], [-4.981, 11.115, 0.0], [0.0, 0.0, 26.0]], "adsorbate": ["C 2.15 1.77 1.80", "O 1.27 2.07 0.71", "H 2.63 0.80 1.65", "H 2.91 2.54 1.86", "H 1.57 1.74 2.73", "H 0.71 1.22 0.51"], "nearest_atoms_of_the_slab": ["O 0.00 0.00 0.00", "Zr 1.64 2.94 -1.34", "O -0.38 2.38 -1.29", "O 3.65 2.54 -0.64", "Zr -1.62 0.75 -0.97", "O 2.92 -1.05 -0.45", "O 2.07 0.94 -1.96", "Zr 1.06 -0.99 -1.47", "Zr 4.14 0.50 -1.19", "O 0.50 4.72 -1.03", "O -0.70 -0.18 -2.49", "O -2.73 2.64 -0.45", "Zr 4.75 4.45 -0.94"]}, "run_times": ["the RPA on PBEsol's orbitals, in the DFT code (114 atoms): 62 s on one H200.", "the RPA on PBEsol's orbitals, in the DFT code (108 atoms): 62 s on one H100.", "the RPA on PBEsol's orbitals, for the free adsorbate, in the DFT code (6 atoms): 19 s on one H100."]}